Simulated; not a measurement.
{"formula": "Fr3PaS4", "space_group": "Cmmm", "property": "refractive index and optical absorption", "method": {"name": "r²SCAN+rVV10 by independent particles, moved to HSE06's gap, without excitons, local fields, phonons or spin–orbit coupling", "program": "dft", "known_error": "In our tests on 54 crystals with direct gaps over 1.2 eV, it missed the refractive index measured below the gap by 3% on average, while Abbe numbers were about a quarter too high, and absorption near the edge was often only half the measured."}, "notes": ["If p, d or f levels of Pa form a band edge, spin–orbit coupling mixes them, which can brighten a weak or forbidden transition, though not one that parity forbids, and can shrink the spread between polarisations. r²SCAN+rVV10 misplaces the f levels of Pa, so the transitions from or to them are unreliable.", "The onsets share the error of HSE06's gap. In our three tests on gaps that end in an empty f level, HSE06 without spin–orbit coupling lay 0 to 1.1 eV above the measured optical gap.", "Coordinates of k are in the reciprocal axes of the conventional cell.", "The remaining notes are on the crystal's structure and ground state.", "Nearly all the compounds of Fr from which the hull is built are copies of like elements' compounds, so a missing competing phase is likelier than usual.", "Few compounds of Pa have been made, so a missing competing phase is likelier than usual.", "The gap in r²SCAN+rVV10 is typically 20 to 30% too narrow, by our tests.", "With spin–orbit coupling a gap in r²SCAN+rVV10 is usually too narrow, so it needn't be nearer the real one than the gap without."], "caution": "Some of these results are doubtful; see the notes after them.", "values": {"refractive_index_at_long_wavelengths": 2.1, "electronic_permittivity": 4.42, "refractive_index_at_589_nm": 2.22, "refractive_index_at_589_nm_by_polarisation": {"along a": 2.11, "along b": 2.3, "along c": 2.24}, "birefringence_at_long_wavelengths": 0.152, "birefringence_at_589_nm": 0.192, "abbe_number": null, "onset_of_direct_absorption_at_1_per_μm_eV": 3.01, "onset_above_band_gap_eV": 0.71, "onset_of_direct_absorption_at_10_per_μm_eV": 3.33, "direct_absorption_at_589_nm_per_μm": 0, "efficiency_of_an_ideal_solar_cell_0.5_μm_thick_by_direct_absorption_percent": 3.7}, "structure": {"cell": {"a": 9.712, "b": 14.039, "c": 4.286}, "sites": [["Fr", "2a", 0, 0, 0], ["Fr", "4f", 0.25, 0.25, 0.5], ["Pa", "2b", 0.5, 0, 0], ["S", "4h", 0.3152, 0, 0.5], ["S", "4i", 0, 0.3203, 0]], "relaxed_in": "r²SCAN+rVV10", "starting_structure": "a guess, made by putting other elements into another crystal's structure, with its cell estimated from like compounds, by learned potentials and a fit to DFT's volumes"}, "ground_state": {"method": "r²SCAN+rVV10", "program": "dft", "energy_above_hull_meV_per_atom": 0, "magnetic_order": "none"}, "notes_on_the_results": {"notes": ["Every transition is moved up by 0.99 eV, which makes the least direct gap 2.72 eV, as in HSE06. The band gap in HSE06 is 2.30 eV, and without phonons nothing is absorbed between the two.", "The transition across r²SCAN+rVV10's least direct gap, at the zone-boundary point k = (0, 0, 0.5), is weak: its Kane energy 2|p|²/m is 0.01 eV, as a mean over polarisations (0.00 along a, 0.03 along b and 0.00 along c). The first transition at that point whose mean Kane energy is 1 eV or more lies 2.82 eV higher.", "Some polarisation reaches 1 per μm at 2.96 eV, and at 3.24 eV all of them do, a spread of 0.28 eV. By axis, it is first reached at 3.24 eV along a, 3.18 eV along b and 2.96 eV along c.", "Up to 10 eV, the mean ε₂, smoothed by 0.1 eV, has peaks of 4.0 at 4.1 eV, 3.1 at 4.7 eV, 4.4 at 5.6 eV and 3.8 at 8.3 eV.", "The mean index rises by 0.1111 from 656 to 486 nm, for an Abbe number of 11.0, which doesn't count, since the crystal absorbs at or near those wavelengths.", "Sunlight (AM1.5G) offers 9.0 mA/cm² above the band gap of 2.30 eV, of which a film 500 nm thick on a mirror, with no reflection at its front, absorbs 2.1 by direct transitions. With only the radiative loss of a perfect absorber with that gap, a film's efficiency would be 3.7%. With so indirect a gap a real film also absorbs with a phonon's help, as silicon does, and could be far more efficient.", "Spin–orbit coupling, which is left out, narrows the least direct gap by 0.25 eV, and may move the onsets by as much."]}, "run_times": {"this_property": ["HSE06 single point with band energies (8 atoms, 54 k-points, bands at 4 k-points): 9.7 min on 16 vCPUs (Intel Xeon).", "r²SCAN+rVV10 single point with independent-particle optics, 2 runs (8 atoms, 72 k-points): 59 s (1 k-point for the optics, 30 empty bands) and 10 min (62 empty bands, k·p interpolation between the k-points) on 4 vCPUs (Intel Xeon).", "Together these used 3.3 vCPU-hours."]}}